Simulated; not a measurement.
{"formula": "Sb2OF8", "space_group": "P2/c", "property": "spin–orbit splittings at the band edges", "method": {"name": "r²SCAN with spin–orbit coupling", "program": "dft", "known_error": "In our tests on 11 semiconductors with no atom heavier than tellurium, r²SCAN's split-off energies were typically 5% under the measured ones (in Carrier and Wei, arXiv:cond-mat/0403409), while its gaps are usually too narrow, and its spin splittings have had only one test against measurement (Sakano et al., arXiv:1205.3005)."}, "notes": ["The bands, and so the gap, were made self-consistent with spin–orbit coupling, with no atom moved.", "The crystal has an inversion, which with time reversal keeps every level twofold, so no band's spins are split.", "Coordinates of k are in the reciprocal axes of the conventional cell.", "The remaining notes are on the crystal's structure and ground state.", "The gap of a halide in r²SCAN+rVV10 is typically 25 to 35% too narrow, by our tests."], "caution": "The crystal's structure or ground state is in some doubt; see the notes after the results.", "values": {"r²SCAN_gap_without_the_coupling_eV": 3.34, "r²SCAN_gap_with_the_coupling_eV": 3.34, "valence_top_at": "zone-boundary point k = (0, 0.5, 0)", "conduction_bottom_at": "Γ", "valence_spin_splitting_meV": 0, "valence_spin_splitting_coefficient_α_eV_Å": 0, "conduction_spin_splitting_meV": 0, "conduction_spin_splitting_coefficient_α_eV_Å": 0}, "structure": {"cell": {"a": 8.007, "b": 4.954, "c": 15.787, "beta": 106.1}, "sites": [["Sb", "4g", 0.0156, 0.0565, 0.154], ["Sb", "4g", 0.4174, 0.2582, 0.625], ["O", "4g", 0.1901, 0.0889, 0.6142], ["F", "2e", 0, 0.7731, 0.25], ["F", "2f", 0.5, 0.9056, 0.25], ["F", "4g", -0.0046, 0.4055, 0.1112], ["F", "4g", 0.1726, 0.0879, 0.928], ["F", "4g", 0.156, 0.185, 0.275], ["F", "4g", 0.3335, 0.4057, 0.5131], ["F", "4g", 0.3447, 0.552, 0.6811], ["F", "4g", 0.3567, 0.3942, 0.8488], ["F", "4g", 0.4914, 0.0682, 0.0892]], "relaxed_in": "r²SCAN+rVV10", "starting_structure": "a calculated one from the Materials Project"}, "ground_state": {"method": "r²SCAN+rVV10", "program": "dft", "energy_above_hull_meV_per_atom": 60, "magnetic_order": "none"}, "notes_on_the_results": {"notes": ["Without the coupling, neither edge is a threefold level that lies clear of the other bands, so no split-off energy is given.", "The remaining notes are on the crystal's structure and ground state.", "The crystal's relaxation moved far from the starting structure."]}, "run_times": {"this_property": ["r²SCAN single point, 2 runs (44 atoms): 38 s (64 k-points) and 42 s (18 k-points) on 4 vCPUs.", "r²SCAN single point with band energies, 2 runs (44 atoms, 18 k-points): 44 s (bands at 18 k-points) and 1.7 min (bands at 54 k-points) on 4 vCPUs (Intel Xeon 6975P-C).", "r²SCAN+SOC single point with band energies (44 atoms, 18 k-points, with a search for the band edges over many further k-points): 68 s on 16 vCPUs (Intel Xeon).", "Together these used 33 vCPU-minutes."]}}